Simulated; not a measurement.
{"formula": "Cu2Al2Te3S", "space_group": "C2", "property": "electronic permittivity and Born charges", "method": {"name": "HSE06 perturbation theory, with the ions held, on the structure from r²SCAN+rVV10", "program": "dft", "known_error": "In our tests of HSE06 on 19 crystals without moments, the electronic permittivity was typically 2% from the measured one, and at worst 35% too low."}, "notes": ["Those differ slightly, which adds to the error of any difference between the runs, and can by itself fail a check.", "The indices and the reflectance, at normal incidence, hold well below the gap and above the vibrations, and the polarisability is by Clausius and Mossotti's relation. A single permittivity is a mean over directions, and the single index and the reflectance follow from the mean electronic permittivity. The principal indices are listed lowest first, and the birefringence is their spread.", "Tensors have x along a and y in the plane of a and b, and a Born tensor is that of the atom at its site's listed position, with a row for each direction of the field. An element's sites are numbered in the structure's order.", "The structure's stability wasn't tested in HSE06.", "The values leave out spin–orbit coupling.", "The remaining notes are on the crystal's structure and ground state.", "r²SCAN+rVV10 puts Cu's and Ag's filled d levels too high, so such a compound's gap is typically 0.6 to 1.1 eV too narrow, and can close."], "caution": "Some of these results are doubtful; see the notes after them.", "values": {"electronic_permittivity": 7.37, "refractive_index": 2.71, "principal_refractive_indices": [2.708, 2.714, 2.721], "birefringence": 0.013, "reflectance_below_the_gap": 0.213, "electronic_polarisability_Å3_per_formula_unit": 31.9, "electronic_permittivity_tensor": [[7.37, 0, 0], [0, 7.33, 0], [0, 0, 7.4]], "born_charges_e": [{"site": "Cu", "mean": 0.76, "tensor": [[0.74, 0.08, -0.06], [0.02, 0.76, 0.03], [-0.01, -0.02, 0.79]]}, {"site": "Al", "mean": 2.52, "tensor": [[2.58, 0.06, 0.06], [-0.04, 2.47, 0.1], [0.03, -0.16, 2.53]]}, {"site": "Te1", "mean": -1.46, "tensor": [[-0.99, 0, -0.06], [0, -1.44, 0], [-0.1, 0, -1.96]]}, {"site": "Te2", "mean": -1.47, "tensor": [[-1.43, -0.37, -0.19], [-0.46, -1.51, -0.19], [-0.19, -0.23, -1.48]]}, {"site": "S", "mean": -2.17, "tensor": [[-2.79, 0, 0.43], [0, -2.0, 0], [0.43, 0, -1.72]]}]}, "structure": {"cell": {"a": 12.879, "b": 5.823, "c": 5.836, "beta": 116.21}, "sites": [["Cu", "4c", 0.1137, 0, 0.8369], ["Al", "4c", 0.1178, 0.4522, 0.387], ["Te", "2a", 0, 0.7277, 0], ["Te", "4c", 0.2496, 0.7212, 0.7611], ["S", "2b", 0, 0.229, 0.5]], "relaxed_in": "r²SCAN+rVV10", "starting_structure": "a calculated one from the Open Quantum Materials Database"}, "ground_state": {"method": "r²SCAN+rVV10", "program": "dft", "energy_above_hull_meV_per_atom": 33, "magnetic_order": "none"}, "notes_on_the_results": {"notes": ["Where the gap without exact exchange is narrow or closed, as it is here, HSE06's electronic permittivity can be far off."]}, "run_times": {"this_property": ["HSE06 single point (8 atoms, 48 k-points): 26 s on 16 vCPUs (AMD EPYC).", "HSE06 DFPT permittivity and Born charges with their ground state (8 atoms, 48 k-points): 12 min on 16 vCPUs (AMD EPYC).", "HSE06 DFPT permittivity and Born charges with their ground state (8 atoms, 180 k-points, 6×6×6 k-mesh for the field's response in a reduced basis, 1,536-point k-mesh for the sum of the electric susceptibility, 2×2×2 k-mesh for the exact exchange in that response): 37 min on 32 vCPUs (AMD EPYC).", "r²SCAN DFPT permittivity and Born charges with their ground state (8 atoms, 48 k-points): 82 s on 16 vCPUs (AMD EPYC).", "r²SCAN DFPT permittivity and Born charges with their ground state (8 atoms, 128 k-points, further k-points of its own for the field's response): 69 s on 16 vCPUs (AMD EPYC).", "Together these used 24 vCPU-hours."]}}